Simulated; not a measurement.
{"formula": "YPd6Si4", "space_group": "P-6m2", "property": "plasma frequency and Fermi velocity", "method": {"name": "r²SCAN", "program": "The DFT code and BoltzTraP2 26.3.1", "known_error": "In our tests on 28 metals, its plasma frequencies missed the measured ones by 13% in the median and were mostly too high, most of all in the magnets Fe and FeSn, at 1.7 and 2.6 times the measured."}, "notes": ["BoltzTraP2 interpolated the bands from 273 irreducible k-points. The sums over the Fermi surface are at 300 K, without spin–orbit coupling. The plasma frequency is Drude's, unscreened. All electrons are taken to have one mean free path λ, which isn't calculated. Correlations that make electrons heavier are left out."], "values": {"plasma_frequency_eV": 3.27, "rms_fermi_velocity_1e5_m_per_s": 4.05, "resistivity_times_mean_free_path_1e-16_ohm_m2": 22.0, "lowest_plasma_frequency_eV": 3.1, "highest_plasma_frequency_eV": 3.59, "resistivity_times_mean_free_path_along_best_axis_1e-16_ohm_m2": 16.6, "resistivity_times_mean_free_path_along_worst_axis_1e-16_ohm_m2": 26.3}, "structure": {"cell": {"a": 7.089, "c": 3.864}, "sites": [["Y", "1a", 0, 0, 0], ["Pd", "3j", 0.534, 0.466, 0], ["Pd", "3k", 0.198, 0.802, 0.5], ["Si", "1c", "1/3", "2/3", 0], ["Si", "3k", 0.8072, 0.1928, 0.5]], "relaxed_in": "r²SCAN", "starting_structure": "a calculated one from the Alexandria database"}, "ground_state": {"method": "r²SCAN", "program": "dft", "energy_above_hull_meV_per_atom": 14, "magnetic_order": "none"}, "notes_on_the_results": {"notes": ["The plasma frequency is 3.10 eV in the ab plane and 3.59 along c, with a root mean square of 3.27. On their own k-mesh, these sums have 0.38 states per eV and atom at the Fermi level.", "The resistivity times λ is 26.3 × 10⁻¹⁶ Ω m² in the ab plane and 16.6 along c, with a harmonic mean of 22.0."]}, "run_times": {"this_property": ["r²SCAN single point with band energies (11 atoms, 360 k-points, bands at 56 k-points): 30 s on 4 vCPUs (AMD EPYC).", "r²SCAN single point with band energies, 4 runs (11 atoms, 360 k-points): from 17 s (bands at 273 k-points) to 20 s (bands at 320 k-points) on 16 vCPUs (AMD EPYC), summing to 75 s.", "BoltzTraP2, band interpolation and Boltzmann transport, 3 runs (11 atoms, 6 bands): from 7 s (56 irreducible k-points) to 9 s (273 irreducible k-points) on 4 vCPUs (AMD EPYC), summing to 24 s.", "Together these used 24 vCPU-minutes."]}}